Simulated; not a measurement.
{"formula": "Sr2NiO3Cl", "space_group": "P4/nmm", "property": "a calculation that gave no result", "of": {"calculation": "magnetocrystalline anisotropy", "settings": {"functional": "r2SCAN", "self-consistent": false}}, "method": {"name": "magnetocrystalline anisotropy, for the crystal as relaxed in r²SCAN+U (U = 2.4 eV on Ni)", "program": "dft"}, "notes": ["The remaining notes are on the crystal's structure and ground state.", "r²SCAN+U can choose the wrong magnetic order, or give one to a crystal that really has none."], "caution": "The crystal's structure or ground state is in some doubt; see the notes after the results.", "structure": {"origin_choice": 2, "cell": {"a": 3.857, "c": 14.491}, "sites": [["Sr", "2c", 0.25, 0.25, 0.0949], ["Sr", "2c", 0.25, 0.25, 0.339], ["Ni", "2c", 0.25, 0.25, 0.7936], ["O", "2c", 0.25, 0.25, 0.9257], ["O", "4f", 0.75, 0.25, 0.2254], ["Cl", "2c", 0.25, 0.25, 0.5789]], "relaxed_in": "r²SCAN+U (U = 2.4 eV on Ni)", "starting_structure": "a calculated one from the Materials Project"}, "ground_state": {"method": "r²SCAN+U", "program": "dft", "energy_above_hull_meV_per_atom": 17, "magnetic_order": "ferromagnetic", "kind_of_order_is_decided_in_this_method": false}, "notes_on_the_results": {"notes": ["The anisotropy is not settled, since the spins' response to spin–orbit coupling could not be solved.", "The remaining notes are on the crystal's structure and ground state.", "The magnetic order is undecided, since the lowest states are too close to rank with confidence.", "The Ni ions lie on a symmetry axis and, by a rough count from the net moment, may have their d level partly filled, and no run started from a Jahn–Teller distortion that alternates from ion to ion. So r²SCAN+U could have missed a gap that needs such a distortion, or an order of the orbitals or charges.", "The crystal comes out as a metal with its U, which suits insulators: a U favours moments, and an order of charges or orbitals that would open a gap can be missed."]}, "run_times": {"this_calculation": ["r²SCAN single point with force-theorem magnetic anisotropy, stopped by an error (14 atoms, 200 k-points, spin-polarised): 51 s on 16 vCPUs (AMD EPYC)."]}}